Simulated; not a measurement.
{"formula": "C15H17ClN2", "space_group": "P-1", "property": "Bader charges", "method": {"name": "r²SCAN+rVV10, with Bader's analysis of the density", "program": "our DFT code", "known_error": "In our tests on over 100 crystals, our DFT code's and VASP's mean charges of an element differed by 0.01 e in the median, and by about 0.3 e at most, in perchlorates, where our DFT code's match a calculation with all the electrons."}, "notes": ["Sites are numbered by element in the order of the structure's list, and are given only where an element's atoms differ by 0.05 e or more.", "A Bader charge is not an oxidation state: in a salt it's usually smaller, and in an alloy it also counts how the atoms share the space.", "Our own script averages the atoms' charges, and gives any maximum of the density on a bond between two like atoms of a non-metal or metalloid to those atoms.", "The remaining notes are on the crystal's structure and ground state.", "In a crystal of molecules, the gap in r²SCAN+rVV10 was typically 35 to 45% narrower than by G₀W₀ in our tests."], "values": {"mean_charges_e": {"C": 0.14, "H": 0.04, "N": -1.25, "Cl": -0.32}, "charges_of_unlike_sites_e": {"C1": 0.11, "C2": 0.37, "C3": 0.07, "C4": -0.04, "C5": -0.05, "C6": -0.03, "C7": 0.35, "C8": 0.02, "C9": -0.06, "C10": 0.33, "C11": 0.94, "C12": -0.04, "C13": 0.11, "C14": 0.02, "C15": -0.04, "H1": 0.07, "H2": 0.06, "H3": 0.01, "H4": 0.02, "H5": 0.03, "H6": 0.05, "H7": 0.05, "H8": 0.02, "H9": 0.03, "H10": 0.03, "H11": 0.06, "H12": 0.04, "H13": 0.06, "H14": 0.03, "H15": 0.09, "H16": 0.03, "H17": 0.05, "N1": -1.18, "N2": -1.32}, "mean_basin_volumes_Å3": {"C": 9.0, "H": 6.6, "N": 16.8, "Cl": 30.1}}, "structure": {"cell": {"a": 7.403, "b": 8.881, "c": 9.925, "alpha": 94.34, "beta": 97.01, "gamma": 104.07}, "sites": [["C", "2i", 0.005, 0.2191, 0.0828], ["C", "2i", -0.003, 0.0474, 0.716], ["C", "2i", 0.0341, 0.8001, 0.7692], ["C", "2i", 0.0488, 0.2041, 0.6942], ["C", "2i", 0.1326, 0.969, 0.7606], ["C", "2i", 0.1356, 0.6834, 0.715], ["C", "2i", 0.1551, 0.2107, 0.3245], ["C", "2i", 0.1566, 0.364, 0.0696], ["C", "2i", 0.2397, 0.2812, 0.7213], ["C", "2i", 0.3225, 0.0155, 0.4029], ["C", "2i", 0.3231, 0.4867, 0.3683], ["C", "2i", 0.3205, 0.0479, 0.7908], ["C", "2i", 0.3271, 0.3373, 0.2989], ["C", "2i", 0.3413, 0.3484, 0.1465], ["C", "2i", 0.3742, 0.2059, 0.7706], ["H", "2i", 0.0549, 0.7359, 0.3439], ["H", "2i", 0.0466, 0.1169, 0.0421], ["H", "2i", 0.059, 0.5631, 0.7214], ["H", "2i", 0.121, 0.4695, 0.11], ["H", "2i", 0.1318, 0.234, 0.4308], ["H", "2i", 0.1518, 0.6964, 0.6084], ["H", "2i", 0.1691, 0.3732, 0.9621], ["H", "2i", 0.2752, 0.7028, 0.7739], ["H", "2i", 0.2815, 0.016, 0.5058], ["H", "2i", 0.2833, 0.4024, 0.7016], ["H", "2i", 0.3409, 0.9007, 0.3712], ["H", "2i", 0.3738, 0.2418, 0.105], ["H", "2i", 0.426, 0.9885, 0.8269], ["H", "2i", 0.458, 0.0998, 0.4076], ["H", "2i", 0.4539, 0.3112, 0.3504], ["H", "2i", 0.4578, 0.4465, 0.1341], ["H", "2i", 0.5215, 0.2681, 0.7892], ["N", "2i", 0.1829, 0.0531, 0.3048], ["N", "2i", 0.3215, 0.6053, 0.4239], ["Cl", "2i", 0.2119, 0.7854, 0.0264]], "relaxed_in": "r²SCAN+rVV10", "starting_structure": "a measured one from the Crystallography Open Database"}, "ground_state": {"method": "r²SCAN+rVV10", "program": "our DFT code", "energy_above_hull_meV_per_atom": 191, "magnetic_order": "none"}, "notes_on_the_results": {"notes": ["The remaining notes are on the crystal's structure and ground state.", "Its volume ends 5% smaller than in the measured structure from which it began. The calculation leaves out thermal and zero-point expansion."]}, "run_times": {"this_property": ["Our DFT code, r²SCAN+rVV10 single point with Bader charges (70 atoms, 72 k-points): 33 s on 16 vCPUs (AMD EPYC)."]}}